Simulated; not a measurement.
{"formula": "InTaO4", "space_group": "I4_1md", "property": "relaxed structure and formation energy", "method": {"name": "r²SCAN", "program": "dft", "known_error": "On oxides and halides in our tests, it missed measured formation enthalpies by 0.07 eV per atom and volumes by 1% on average. Its competing phases and elements may have used any of our builds. Put on one zero, their energies agreed within 0.13 meV per atom in nine of ten, but about one magnetic run in fifty ended in another state."}, "notes": ["A learned potential took the relaxation's first steps, and DFT finished it. No distortion of lower symmetry was looked for, except any that an order of spins or orbitals brings, so the crystal may be unstable against one.", "The values with spin–orbit coupling rest on a further run, with no atom moved. All the others leave it out.", "The hull is built from a list of measured and predicted phases of these elements, in the same method. Most of those were relaxed by a learned potential and then loosely by DFT, which in a few left the potential's cell as it was.", "In our tests the cohesive energies of 22 transition metals missed by 0.4 eV per atom on average, and a compound carries its elements' errors in proportion.", "A label such as O1 counts that element's sites, in the structure's order.", "The formation energy is relative to tetragonal In, bcc Ta and O₂ molecules.", "In a wide-gap oxide of Ti, V, Nb, Ta, Mo or W, the gap in r²SCAN is typically 0 to 15% below the measured edge of absorption, by our tests."], "structure": {"cell": {"a": 6.779, "c": 6.429}, "sites": [["In", "4a", 0, 0, 0], ["Ta", "4a", 0, 0, 0.4913], ["O", "8b", 0, 0.1941, 0.2743], ["O", "8b", 0, 0.1989, 0.7317]], "relaxed_in": "r²SCAN", "before_relaxation": {"source": "a calculated one from the Alexandria database", "space_group": "I4_1md", "cell": {"a": 6.86, "c": 6.49}, "sites": [["In", "4a", 0, 0, 0], ["Ta", "4a", 0, 0, 0.4919], ["O", "8b", 0, 0.194, 0.2754], ["O", "8b", 0, 0.1987, 0.7306]]}}, "values": {"formation_energy_eV_per_atom": -2.568, "energy_above_hull_meV_per_atom": 64, "cohesive_energy_eV_per_atom": 6.19, "band_gap_eV": 3.3, "gap_is_direct": true, "least_direct_gap_eV": 3.3, "density_g_per_cm3": 8.09, "volume_Å3_per_atom": 12.31, "magnetic_order": "none", "formation_energy_with_spin_orbit_eV_per_atom": -2.564, "band_gap_with_spin_orbit_eV": 3.29, "least_direct_gap_with_spin_orbit_eV": 3.29, "dimensions_of_bonding": 3, "is_polar": true, "nearest_neighbours_Å": {"Ta–O": 1.92, "In–O": 2.08}, "neighbours": {"In": "6 O (2 at 2.08, 2 at 2.19 and 2 at 2.20 Å) [InO₆ octahedron, angles 73 to 105°]", "Ta": "6 O (2 at 1.92, 2 at 2.04 and 2 at 2.05 Å) [TaO₆ octahedron, angles 82 to 96°]", "O1": "1 Ta at 1.92 Å and 2 In at 2.08 and 2.20 Å", "O2": "2 Ta at 2.04 and 2.05 Å and 1 In at 2.19 Å"}, "shortest_distances_of_other_pairs_Å": {"In–Ta": 3.16, "In–In": 3.75, "Ta–Ta": 3.75}, "lowest_mixture_of_other_formulas": [{"formula": "Ta2O5", "space_group": "C2/c", "share_of_atoms": 0.583, "formation_energy_eV_per_atom": -3.09, "structure_is_by_analogy": true}, {"formula": "In2O3", "space_group": "Ia-3", "share_of_atoms": 0.417, "formation_energy_eV_per_atom": -1.851, "structure_is_from": "the Materials Project"}], "energy_above_that_mixture_meV_per_atom": 6}, "measured": ["Measured on TaInO4 (P2/c): volume 11.98 Å³/atom (diffraction)."], "notes_on_the_results": {"notes": ["Through its 6 O, In shares edges with 2 Ta, and corners with 4 In (In–O–In 122°) and 4 Ta. Through its 6 O, Ta shares edges with 2 In, and corners with 4 In and 4 Ta (Ta–O–Ta 133°).", "The crystal lies 64 meV per atom above another structure of this formula, a measured one (COD 4329321) in space group P2/c. That structure has a formation energy of −2.632 eV per atom and 12.1 Å³ per atom, and is listed with 12 atoms in its primitive cell. On its own mesh of k-points, that structure's gap is 4.3 eV in r²SCAN.", "No moments survive from a start with parallel spins.", "The band gap is direct, at Γ."]}, "run_times": {"relaxation_and_ground_state": ["The learned potential PET-MAD, first guess at the structure, which DFT may not use (12 atoms): 14 s on 4 vCPUs (AMD EPYC).", "r²SCAN single point, 3 runs (12 atoms): from 7 s (45 k-points) to 14 s (256 k-points) on 4 vCPUs (AMD EPYC), summing to 31 s.", "r²SCAN relaxation (12 atoms, 4×4×4 k-mesh, 6 steps): 13 s on 4 vCPUs (AMD EPYC).", "r²SCAN single point with band energies, 2 runs (12 atoms, 4×4×4 k-mesh): 10 s (bands at 3 k-points) and 12 s (bands at 60 k-points) on 4 vCPUs (AMD EPYC).", "r²SCAN+SOC single point with band energies (12 atoms, 45 k-points, bands at 8 k-points): 12 s on 4 vCPUs (AMD EPYC).", "Together these used 6.1 vCPU-minutes."]}}